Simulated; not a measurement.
{"formula": "NbNi5", "space_group": "F-43m", "property": "magnetic ordering temperature, exchange couplings and magnons", "method": {"name": "r²SCAN linear response, with a classical Monte Carlo", "program": "The DFT code and UppASD 6.0.2"}, "notes": ["The spins are turned slightly, with all the electrons free to relax, and the energy is mapped on E = −Σ J e·e over pairs of unit vectors, so a positive J favours parallel spins.", "The Curie–Weiss temperature is much rougher than an ordering temperature, and can have the wrong sign where couplings compete.", "A coupling's neighbours are the number of such pairs that an atom of its first site has, on average.", "An element's sites are numbered as they come in the structure."], "caution": "Some of these results are doubtful; see the notes after them.", "values": {"curie_temperature_K": 44, "mean_field_temperature_K": 79, "curie_weiss_temperature_K": 79, "model_keeps_the_order": true, "magnon_bandwidth_meV": 283, "mean_spins_with_what_they_induce_μB": {"Ni2": 0.21}, "chief_couplings": [{"pair": "Ni2–Ni2", "distance_Å": 2.3, "neighbours": 3, "J_meV": 4.35}, {"pair": "Ni2–Ni2", "distance_Å": 2.32, "neighbours": 3, "J_meV": 2.7}, {"pair": "Ni2–Ni2", "distance_Å": 4.0, "neighbours": 12, "J_meV": 0.22}, {"pair": "Ni2–Ni2", "distance_Å": 5.16, "neighbours": 6, "J_meV": -0.35}, {"pair": "Ni2–Ni2", "distance_Å": 5.16, "neighbours": 6, "J_meV": -0.19}, {"pair": "Ni2–Ni2", "distance_Å": 6.1, "neighbours": 12, "J_meV": 0.13}, {"pair": "Ni2–Ni2", "distance_Å": 6.93, "neighbours": 3, "J_meV": -0.39}, {"pair": "Ni2–Ni2", "distance_Å": 6.93, "neighbours": 3, "J_meV": -0.28}, {"pair": "Ni2–Ni2", "distance_Å": 6.93, "neighbours": 12, "J_meV": 0.0}]}, "structure": {"cell": {"a": 6.532}, "sites": [["Nb", "4a", 0, 0, 0], ["Ni", "4c", 0.25, 0.25, 0.25], ["Ni", "16e", 0.6243, 0.6243, 0.6243]], "relaxed_in": "r²SCAN", "starting_structure": "a calculated one from the Alexandria database"}, "ground_state": {"method": "r²SCAN", "program": "dft", "energy_above_hull_meV_per_atom": 11, "magnetic_order": "ferromagnetic", "kind_of_order_is_decided_in_this_method": false}, "notes_on_the_results": {"notes": ["No d or f shell in it has a moment of over 0.25 μB, so the model takes the atoms with the largest moments for its spins. Such moments needn't act as rigid spins, so its temperatures may be far off.", "In this calculation it is a metal. The moment on Nb (0.10 μB) counts as induced, and not as a spin. Induced moments are by Hirshfeld's partitioning.", "All of one atom's couplings add up to: Ni2 +20.5 meV. The model fades them out between 12 and 24 Å, and each sum is of the faded ones, though the chief couplings are given whole.", "In the model this order is stable against every small turn, so no spiral, canting or other order lies lower.", "Moments this small change their size as they turn, which the model leaves out, so the temperatures may be wrong by a factor of two or more. Couplings that oppose this order cancel 33% of those that favour it. The Monte Carlo's figure is sensitive to errors in that share.", "The magnons are from linear spin-wave theory without anisotropy, and the stiffness D of ħω = Dq² is 267 meV Å². That is an exchange stiffness A of 1.3 pJ/m. But the long waves depend too much on distant couplings for that to be given as a value. The higher magnons would be broadened by the electrons' spin flips. The model holds these small moments at a fixed size, so its magnons may be far off.", "The response is on a k-mesh of 1,331 points, with a smearing of 0.1 eV.", "A metal's distant couplings converge slowly. In our test on 142 metals of up to 16 atoms, by the force theorem, a k-mesh 1.5 times as fine, with the couplings faded out by 36 Å, changed the mean-field temperature by a median 1%. It changed those stiffnesses and magnon speeds that we would give as values by a median 3%, and one in ten by over 14%, and it reversed the order's stability against small turns in 9 of the metals.", "The remaining notes are on the crystal's structure and ground state.", "The magnetic order is undecided, since the lowest states are too close to rank with confidence. DFT often gives a metal weak moments that the real one lacks, so this one's may not be real."]}, "run_times": {"this_property": ["r²SCAN single point (6 atoms, 6×6×6 k-mesh, spin-polarised, light settings): 5 s on 4 vCPUs (AMD EPYC).", "r²SCAN single point with exchange couplings (6 atoms, 11×11×11 k-mesh, spin-polarised): 16 min on 8 vCPUs (Intel Xeon).", "UppASD, classical Heisenberg Monte Carlo temperature scan with the model's ground state and spin waves (4 spins and 6,536 couplings per cell, supercells of some thousands of spins): 11 min on 4 vCPUs (AMD EPYC).", "Together these used 2.9 vCPU-hours."]}}